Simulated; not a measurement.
{"formula": "Hg9(AsO4)4", "space_group": "R3c", "property": "spin–orbit splittings at the band edges", "method": {"name": "r²SCAN with spin–orbit coupling", "program": "dft", "known_error": "In our tests on 11 semiconductors with no atom heavier than tellurium, r²SCAN's split-off energies were typically 5% under the measured ones (in Carrier and Wei, arXiv:cond-mat/0403409), while its gaps are usually too narrow, and its spin splittings have had only one test against measurement (Sakano et al., arXiv:1205.3005)."}, "notes": ["The bands, and so the gap, were made self-consistent with spin–orbit coupling, with no atom moved.", "Coordinates of k are in the reciprocal axes of the conventional cell.", "The remaining notes are on the crystal's structure and ground state.", "The gap in r²SCAN is typically 20 to 30% too narrow, by our tests."], "structure": {"cell": {"a": 16.736, "c": 10.958}, "sites": [["Hg", "18b", 0.0314, 0.2089, 0], ["Hg", "18b", 0.0636, 0.4952, 0.4406], ["Hg", "18b", 0.1653, 0.0582, 0.7981], ["As", "6a", 0, 0, 0.0836], ["As", "18b", 0.0933, 0.4073, 0.1672], ["O", "6a", 0, 0, 0.4319], ["O", "18b", 0.0078, 0.0978, 0.1457], ["O", "18b", 0.0117, 0.2972, 0.1349], ["O", "18b", 0.0452, 0.4649, 0.235], ["O", "18b", 0.1409, 0.4669, 0.0377], ["O", "18b", 0.1722, 0.4033, 0.2626]], "relaxed_in": "r²SCAN", "starting_structure": "a calculated one from the Materials Project"}, "values": {"r²SCAN_gap_without_the_coupling_eV": 2.3, "r²SCAN_gap_with_the_coupling_eV": 2.29, "valence_top_at": "near k = (0.75, 0, 0.25)", "conduction_bottom_at": "near k = (1, 0, 0.12)", "valence_spin_splitting_meV": 6, "conduction_spin_splitting_meV": 0}, "ground_state": {"method": "r²SCAN", "program": "dft", "energy_above_hull_meV_per_atom": 1, "magnetic_order": "none"}, "notes_on_the_results": {"notes": ["Without the coupling, neither edge is a threefold level that lies clear of the other bands, so no split-off energy is given.", "Spins at the valence edge: the band's two branches lie 5.6 meV apart. The edge lies 0.180 Å⁻¹ from the zone-boundary point k = (0.5, 0, 0.5), where time reversal makes them meet, and 32 meV higher than the band there. That is more than the splitting, so the edge has been moved by something else, and no linear coefficient describes it.", "Spins at the conduction edge: the band's two branches lie within 1 meV of each other. The edge is a valley away from the k-points at which time reversal makes them meet, so it has no linear coefficient."]}, "run_times": {"this_property": ["r²SCAN+SOC single point with band energies (58 atoms, 3×3×3 k-mesh, with a search for the band edges over many further k-points): 12 min on 16 vCPUs (Intel Xeon)."]}}